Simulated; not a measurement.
{"formula": "LaPtO3", "space_group": "Pbcm", "property": "lattice thermal conductivity", "of": {"temperature_K": 300}, "method": {"name": "the phonons' Boltzmann equation with three-phonon, four-phonon and isotope scattering but none by spins, and wave-like tunnelling between branches, on forces from r²SCAN", "program": "The DFT code, phono3py 4.13 and FourPhonon 1.3, with our own scripts for the force constants", "known_error": "In our test of r²SCAN near 300 K on 44 crystals that are bonded in three dimensions, it lay typically 13% above single crystals' measured values and 50% above polycrystals', and one in ten was off by a factor of 2. None of those was a metal or a magnet, or held hydrogen."}, "notes": ["The crystal is taken as perfectly ordered, and any mixing of its elements on one kind of site, as in a solid solution, would usually lower the conductivity, and greatly if their masses differ widely.", "The conductivity is a mean over directions, for the perfect lattice as it is at 0 K, whether or not that survives to this temperature.", "The force constants were fitted to the forces in 64 randomly displaced supercells, without the long-range forces of Born charges, for which the crystal's gap in r²SCAN is too narrow.", "The forces are those of the antiferromagnetic state that was calculated, at 0 K. Heat that the spins carry is left out, and so is their scattering of phonons. That scattering would lower the lattice's part, above all where the spins are disordered. In our test at 300 K, MnF₂, MnO and MnTe, and NiO and Fe₂O₃ with a U, came out at 0.7 to 1.4 times their measured conductivities, but Cr₂O₃ at 3.4 times.", "The strongest bonds set the cubic forces' share, which says little of a loosely held atom.", "The carriers' medians are weighted by the heat that each mode carries, and that of the free path needn't be the product of the other two. These medians follow whichever modes still carry the heat, so more scattering can raise them.", "Branches are counted from the lowest at each wavevector.", "The phonons' mesh has 351 wavevectors, and a listed mode's share of the heat is that of all its equivalent wavevectors together. The modes nearest Γ also stand for the longer waves that the mesh misses, so their shares, and those of the lowest frequencies, depend on the mesh.", "Tunnelling between branches is in the conductivity, and is left out of the shares of the heat and of the medians.", "An element's sites are numbered in the order in which the structure lists them.", "The heat capacity and the diffusivity too are the vibrations' alone.", "Wavevectors q are in the reciprocal axes of the conventional cell.", "The values leave out spin–orbit coupling.", "The remaining notes are on the crystal's structure and ground state.", "With spin–orbit coupling a gap in r²SCAN is usually too narrow, so it needn't be nearer the real one than the gap without.", "r²SCAN can choose the wrong magnetic order, or give one to a crystal that really has none."], "caution": "The crystal's structure or ground state is in some doubt; see the notes after the results.", "structure": {"cell": {"a": 4.054, "b": 13.08, "c": 5.649}, "sites": [["La", "4d", 0.2364, 0.0814, 0.25], ["Pt", "4d", 0.4324, 0.8314, 0.25], ["O", "4c", 0.3603, 0.25, 0], ["O", "8e", 0.2441, 0.5791, 0.5085]], "relaxed_in": "r²SCAN", "starting_structure": "a calculated one from the Alexandria database"}, "values": {"conductivity_W_per_m_K": 4.7, "conductivity_by_axis_W_per_m_K": {"a": 3.6, "b": 3.9, "c": 6.8}, "isotopically_pure_conductivity_W_per_m_K": 4.8, "conductivity_in_100_nm_grains_W_per_m_K": 3.3, "conductivity_by_axis_within_one_100_nm_grain_W_per_m_K": {"a": 2.2, "b": 2.8, "c": 4.7}, "frequency_below_which_heat_is_carried_in_100_nm_grains_cm-1": {"50%": 67, "90%": 264}, "percent_of_heat_by_the_lowest_three_branches_in_100_nm_grains": 44, "lattice_thermal_diffusivity_mm2_per_s": 2.1, "isochoric_heat_capacity_MJ_per_m3_K": 2.26, "heat_carriers": {"median_free_path_nm": 32, "median_speed_km_per_s": 2.2, "median_lifetime_ps": 13, "percent_of_heat_capacity_that_carries_half_the_heat": 1.1}, "frequency_below_which_heat_is_carried_cm-1": {"50%": 51, "90%": 156}, "percent_of_heat_by_frequency_cm-1": {"0 to 50": 48, "50 to 100": 35, "100 to 150": 7, "150 to 200": 1, "200 to 250": 2, "250 to 300": 1, "300 to 350": 2, "over 350": 4}, "percent_of_heat_by_branch": {"1": 20, "2": 22, "3": 15, "4": 7, "5": 9, "6": 4, "7 to 60": 22}, "modes_that_carry_the_most_heat": [{"branch": 3, "at": "q = (0, 0, 1/9)", "equivalent_wavevectors": 2, "frequency_cm-1": 37, "speed_km_per_s": 5.5, "lifetime_ps": 48, "percent_of_heat": 4.1}, {"branch": 3, "at": "q = (1/13, 0, 0)", "equivalent_wavevectors": 2, "frequency_cm-1": 27, "speed_km_per_s": 4.0, "lifetime_ps": 70, "percent_of_heat": 3.0}, {"branch": 2, "at": "q = (1/13, 0, 1/9)", "equivalent_wavevectors": 4, "frequency_cm-1": 24, "speed_km_per_s": 2.5, "lifetime_ps": 87, "percent_of_heat": 2.7}, {"branch": 3, "at": "q = (1/13, 0, 1/9)", "equivalent_wavevectors": 4, "frequency_cm-1": 45, "speed_km_per_s": 4.8, "lifetime_ps": 22, "percent_of_heat": 2.5}, {"branch": 1, "at": "q = (1/13, 0, 0)", "equivalent_wavevectors": 2, "frequency_cm-1": 13, "speed_km_per_s": 2.0, "lifetime_ps": 220, "percent_of_heat": 2.3}, {"branch": 1, "at": "q = (0, 1/3, 0)", "equivalent_wavevectors": 2, "frequency_cm-1": 18, "speed_km_per_s": 2.1, "lifetime_ps": 120, "percent_of_heat": 2.2}, {"branch": 2, "at": "q = (0, 0, 1/9)", "equivalent_wavevectors": 2, "frequency_cm-1": 18, "speed_km_per_s": 2.6, "lifetime_ps": 100, "percent_of_heat": 2.0}, {"branch": 5, "at": "q = (1/13, 1/3, 1/9)", "equivalent_wavevectors": 8, "frequency_cm-1": 56, "speed_km_per_s": 3.9, "lifetime_ps": 12, "percent_of_heat": 1.9}], "heat_capacity_weighted_anharmonic_linewidth_percent_of_frequency": 2.4, "cubic_forces_at_classical_thermal_displacements_percent_of_harmonic": 17, "four_phonon_percent_of_heat_carrying_phonons_scattering": 3, "tunnelling_percent_of_conductivity": 6}, "ground_state": {"method": "r²SCAN", "program": "dft", "energy_above_hull_meV_per_atom": 54, "magnetic_order": "antiferromagnetic"}, "notes_on_the_results": {"notes": ["The conductivity would be 3% higher without four-phonon scattering, and unchanged in the relaxation-time approximation.", "Our own correction for the longest sound waves, which phono3py's mesh samples poorly, gives 12% of the conductivity.", "The grains' walls are taken to scatter every phonon. The conductivity in grains includes 0.27 W/(m K) of tunnelling, which was calculated again with the walls' scattering added to the modes' widths. The values by axis within one grain include tunnelling.", "Tunnelling isn't calculated again for the mean values without four-phonon scattering and with one isotope of each element, but is held at 0.27 W/(m K).", "By the fitted force constants, the lowest optical mode at Γ is 50 cm⁻¹, moving the atoms mostly along a, with 61% of its kinetic energy on La, 27% on Pt and 12% on O (11% on O2); and the lowest mode of the waves that double the cell, at q = (0, 1/2, 0), is 27 cm⁻¹, moving the atoms mostly along a, with 49% of its kinetic energy on Pt, 39% on La and 12% on O. Under 40 cm⁻¹ the fit can be off by tens of cm⁻¹, and can hide a weak instability. A mode can be low because its atoms are heavy, so these shares needn't show which atom is held most loosely.", "A separate calculation of its harmonic spectrum, by frozen waves, found no imaginary mode at its own wavevectors.", "The remaining notes are on the crystal's structure and ground state.", "Without a U, the gap in r²SCAN of a compound with moments on an open d shell can be several times too narrow.", "The moments vanish in a run with spin–orbit coupling, so the magnetic order that is given may exist only without it."]}, "run_times": {"this_property": ["Drawing of randomly displaced supercells: 2 s on 4 vCPUs (AMD EPYC).", "r²SCAN single point, 74 runs (spin-polarised): from 52 s (80 atoms, 16 k-points) to 6.1 min (100 atoms, 36 k-points) on 16 vCPUs (AMD EPYC), summing to 2.4 h.", "phono3py and FourPhonon, phonon Boltzmann transport with three-phonon scattering and randomly sampled four-phonon processes, after a fit of force constants to given forces (20 atoms, 351 three-phonon q-points): 6.7 min on 16 vCPUs (Intel Xeon).", "Together these used 40 vCPU-hours."]}}